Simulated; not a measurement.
{"formula": "Li3CaReN3", "space_group": "R-3", "property": "electric field gradients and quadrupole couplings", "method": {"name": "r²SCAN", "program": "dft", "known_error": "In our tests on 74 crystals, 83 quadrupole couplings of various elements lay typically 10% from the measured ones, and within 25% four times in five, though small ones can be far off."}, "notes": ["The gradients are for atoms at rest. Vzz is the tensor's principal value of largest size. A coupling is the size of eQVzz/h, for the isotope's tabulated quadrupole moment Q (Stone, IAEA, INDC(NDS)-0833, 2021). The gradients are calculated with harder PAW data than usual, which can change the gradients at elements other than Re by about a tenth.", "Spin–orbit coupling is left out, which can move the gradients at and beside Re. In our tests it moved some heavy elements' by next to nothing, and Bi's in Bi₂Se₃ by over half.", "The remaining notes are on the crystal's structure and ground state.", "The gap in r²SCAN is typically 20 to 30% too narrow, by our tests."], "values": {"sites": {"Li": {"Vzz_1e21_V_per_m2": -0.141, "asymmetry": 0.65, "isotope": "7Li", "quadrupole_coupling_size_MHz": 0.136, "highest_NQR_line_MHz": 0.073}, "Ca": {"Vzz_1e21_V_per_m2": -2.08, "asymmetry": 0.0, "isotope": "43Ca", "quadrupole_coupling_size_MHz": 2.05, "highest_NQR_line_MHz": 0.44}, "Re": {"Vzz_1e21_V_per_m2": 19.5, "asymmetry": 0.0, "Vzz_axis": "along c", "isotope": "187Re", "quadrupole_coupling_size_MHz": 915, "highest_NQR_line_MHz": 274}, "N": {"Vzz_1e21_V_per_m2": -2.15, "asymmetry": 0.77, "isotope": "14N", "quadrupole_coupling_size_MHz": 1.06, "highest_NQR_line_MHz": 1.0}}}, "structure": {"cell": {"a": 5.79, "c": 19.13}, "sites": [["Li", "18f", 0.025, 0.3961, 0.3692], ["Ca", "6c", 0, 0, 0.1611], ["Re", "6c", 0, 0, 0.4395], ["N", "18f", 0.005, 0.3132, 0.5904]], "relaxed_in": "r²SCAN", "starting_structure": "a calculated one from the Open Quantum Materials Database"}, "ground_state": {"method": "r²SCAN", "program": "dft", "energy_above_hull_meV_per_atom": 0, "magnetic_order": "none"}, "notes_on_the_results": {"notes": ["By Löwdin's projections, Re's d orbitals hold 5.47 electrons, and dxy + dx²−y² − (dxz + dyz)/2 − dz² is −0.48, with z along the axis of Vzz. These counts move charge from anions to cations, so they compare only between sites with like neighbours, and to about 0.03 electron. A positive imbalance makes Vzz more positive, but uneven p orbitals, which aren't counted, often outweigh it."]}, "run_times": {"this_property": ["r²SCAN single point with electric field gradients (16 atoms, 245 k-points, 800 eV cutoff): 30 s on 4 vCPUs (Intel Xeon).", "r²SCAN single point (16 atoms, 245 k-points): 20 s on 4 vCPUs (Intel Xeon).", "Together these used 3.3 vCPU-minutes."]}}